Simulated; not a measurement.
{"formula": "YSc2PtAu2In3", "space_group": "Amm2", "property": "relaxed structure and formation energy", "method": {"name": "r²SCAN", "program": "our DFT code", "known_error": "On alloys and other crystals with few anions or none in our tests, it missed measured formation enthalpies by 0.05 eV per atom and volumes by 1.5% on average. Its competing phases and elements may have used any of our builds. Put on one zero, their energies agreed within 0.13 meV per atom in nine of ten, but about one magnetic run in fifty ended in another state."}, "notes": ["A learned potential took the relaxation's first steps, and DFT finished it. No distortion of lower symmetry was looked for, except any that an order of spins or orbitals brings, so the crystal may be unstable against one.", "The values with spin–orbit coupling rest on a further run, with no atom moved. All the others leave it out. In our tests on six compounds, our DFT code and VASP differed by 0.01 eV per atom on average in the coupling's effect on the formation energy.", "The hull is built from a list of measured and predicted phases of these elements, in the same method. Most of those were relaxed by a learned potential and then loosely by DFT, which in a few left the potential's cell as it was.", "In our tests the cohesive energies of 22 transition metals missed by 0.4 eV per atom on average, and a compound carries its elements' errors in proportion.", "The states at the Fermi level are averaged over about 0.1 eV.", "A label such as In1 counts that element's sites, in the structure's order.", "Our list of phases has no other structure of this formula, so none was compared."], "structure": {"cell": {"a": 3.756, "b": 13.209, "c": 7.585}, "sites": [["Y", "2a", 0, 0, 0], ["Sc", "4d", 0, 0.1979, 0.4032], ["Pt", "2a", 0, 0, 0.5969], ["Au", "4e", 0.5, 0.1703, 0.1023], ["In", "2b", 0.5, 0, 0.3395], ["In", "4e", 0.5, 0.133, 0.7299]], "relaxed_in": "r²SCAN", "before_relaxation": {"source": "a calculated one from the Open Quantum Materials Database", "space_group": "Amm2", "cell": {"a": 3.726, "b": 13.353, "c": 7.666}, "sites": [["Y", "2a", 0, 0, 0], ["Sc", "4d", 0, 0.1974, 0.4049], ["Pt", "2a", 0, 0, 0.5981], ["Au", "4e", 0.5, 0.1706, 0.1036], ["In", "2b", 0.5, 0, 0.3387], ["In", "4e", 0.5, 0.1336, 0.7322]]}}, "values": {"formation_energy_eV_per_atom": -0.878, "energy_above_hull_meV_per_atom": 8, "cohesive_energy_eV_per_atom": 4.42, "band_gap_eV": 0.0, "states_at_fermi_level_per_eV_per_atom": 0.43, "unenhanced_sommerfeld_coefficient_mJ_per_K2_per_mol_of_atoms": 1.01, "density_g_per_cm3": 9.82, "volume_Å3_per_atom": 20.91, "magnetic_order": "none", "formation_energy_with_spin_orbit_eV_per_atom": -0.893, "band_gap_with_spin_orbit_eV": 0.0, "states_at_fermi_level_with_spin_orbit_per_eV_per_atom": 0.43, "dimensions_of_bonding": 3, "is_polar": true, "nearest_neighbours_Å": {"Pt–In": 2.71, "Au–In": 2.77, "Sc–Au": 2.97, "Y–Au": 3.03}, "neighbours": {"Y": "4 Au at 3.03 Å, 1 Pt at 3.06 Å and 6 In (2 at 3.19 and 4 at 3.29 Å)", "Sc": "4 Au (2 at 2.97 and 2 at 2.98 Å), 1 Pt at 3.00 Å and 6 In (2 at 3.20, 2 at 3.23 and 2 at 3.25 Å)", "Pt": "6 In (2 at 2.71 and 4 at 2.76 Å), 2 Sc at 3.00 Å and 1 Y at 3.06 Å", "Au": "3 In (1 at 2.77, 1 at 2.87 and 1 at 2.88 Å), 4 Sc (2 at 2.97 and 2 at 2.98 Å) and 2 Y at 3.03 Å", "In1": "2 Pt at 2.71 Å, 2 Au at 2.88 Å, 2 Y at 3.19 Å and 4 Sc at 3.25 Å", "In2": "2 Pt at 2.76 Å, 2 Au at 2.77 and 2.87 Å, 4 Sc (2 at 3.20 and 2 at 3.23 Å) and 2 Y at 3.29 Å"}, "shortest_distances_of_other_pairs_Å": {"In–In": 3.44, "Y–Y": 3.76, "Sc–Sc": 3.76, "Pt–Pt": 3.76, "Au–Au": 3.76}, "lowest_mixture_of_other_formulas": [{"formula": "Sc3PtAu2In3", "space_group": "P-62m", "share_of_atoms": 0.5, "formation_energy_eV_per_atom": -0.85, "structure_is_from": "our own calculations"}, {"formula": "YAuIn", "space_group": "P-62m", "share_of_atoms": 0.333, "formation_energy_eV_per_atom": -0.868, "structure_is_from": "the Materials Project"}, {"formula": "ScPtIn", "space_group": "P-62m", "share_of_atoms": 0.167, "formation_energy_eV_per_atom": -1.027, "structure_is_from": "the Materials Project"}], "energy_above_that_mixture_meV_per_atom": 8}, "notes_on_the_results": {"notes": ["The formation energy is relative to hcp Y (ferromagnetic in r²SCAN, unlike the real metal; the moments lower that metal by about 40 meV per Y atom), hcp Sc (ferromagnetic in r²SCAN, unlike the real metal; the moments lower that metal by about 40 meV per Sc atom), fcc Pt, fcc Au and tetragonal In.", "No lower state came from starting with parallel or opposed spins."]}, "run_times": {"relaxation_and_ground_state": ["The learned potential PET-MAD, first guess at the structure, which DFT may not use (9 atoms): 13 s on 4 vCPUs (AMD EPYC).", "Our DFT code, r²SCAN single point, 8 runs (9 atoms): from 14 s to 38 s (both of those: 168 k-points, spin-polarised, light settings) on 4 vCPUs (AMD EPYC), summing to 3.3 min.", "Our DFT code, r²SCAN single point, 4 runs (18 atoms, spin-polarised, light settings): from 20 s to 24 s (both of those: 96 k-points) on 16 vCPUs (AMD EPYC), summing to 86 s.", "Our DFT code, r²SCAN relaxation, 2 runs (9 atoms): 15 s (210 k-points, 5 steps) and 20 s (480 k-points, 4 steps) on 16 vCPUs (AMD EPYC).", "Our DFT code, r²SCAN single point with band energies (9 atoms, 256 k-points, bands at 202 k-points): 18 s on 16 vCPUs (AMD EPYC).", "Our DFT code, r²SCAN single point with density of states (9 atoms, 128 k-points, 1,024-point k-mesh for the density of states): 14 s on 16 vCPUs (AMD EPYC).", "Our DFT code, r²SCAN+SOC single point with density of states (9 atoms, 128 k-points, 1,024-point k-mesh for the density of states): 50 s on 16 vCPUs (AMD EPYC).", "Together these used 68 vCPU-minutes."]}}